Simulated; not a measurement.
{"formula": "SrMnS2", "space_group": "P2_1/c", "property": "lattice thermal conductivity", "of": {"temperature_K": 300}, "method": {"name": "harmonic phonons by finite displacements in r²SCAN", "program": "Our DFT code for the forces and phonopy 4.13 for the interpolation, with our own scripts for the force constants and sums", "known_error": "In our tests of r²SCAN, 11 of 136 crystals with a measured structure had an imaginary mode, and in 7 crystals whose lowest mode was at 20i to 73i cm⁻¹, VASP's lay within 9 cm⁻¹ of it."}, "notes": ["Wavevectors q are in the reciprocal axes of the conventional cell.", "The remaining notes are on the crystal's structure and ground state.", "A non-collinear magnetic order, of which none was calculated, may be lower.", "r²SCAN can choose the wrong magnetic order, or give one to a crystal that really has none."], "caution": "The crystal's structure or ground state is in some doubt; see the notes after the results.", "structure": {"cell": {"a": 7.011, "b": 7, "c": 7.938, "beta": 106.7}, "sites": [["Sr", "4e", 0.2337, 0.2258, 0.0584], ["Mn", "4e", 0.2382, 0.748, 0.3108], ["S", "4e", 0.0031, 0.0007, 0.2627], ["S", "4e", 0.4294, 0.7214, 0.6096]], "relaxed_in": "r²SCAN", "starting_structure": "a calculated one from the Alexandria database"}, "values": {"conductivity_W_per_m_K": null}, "ground_state": {"method": "r²SCAN", "program": "our DFT code", "energy_above_hull_meV_per_atom": 31, "magnetic_order": "antiferromagnetic"}, "notes_on_the_results": {"notes": ["No conductivity was calculated, since the Boltzmann equation needs every phonon to be real.", "There are imaginary modes at 1 of the 8 wavevectors that were calculated. The lowest calculated mode is 17i cm⁻¹ at q = (1/2, 0, 0). It has 70% of its kinetic energy on Sr, 18% on S and 12% on Mn, and moves the atoms mostly along b. Sr moves furthest. So the crystal would probably distort at 0 K, unless zero-point motion prevents it. Heat can make such a structure stable, which harmonic phonons can't show.", "The remaining notes are on the crystal's structure and ground state.", "Without a U, the gap in r²SCAN of a compound with moments on an open d shell can be several times too narrow."]}, "run_times": {"this_property": ["Our DFT code, r²SCAN single point, 109 runs (spin-polarised): from 19 s (32 atoms, 48 k-points) to 3.7 min (64 atoms, 24 k-points) on 16 vCPUs, summing to 2.4 h.", "Our DFT code, PBEsol+U single point (32 atoms, 12 k-points, spin-polarised): 27 s on 4 vCPUs (Intel Xeon).", "Our DFT code, PBEsol+U single point (32 atoms, 60 k-points, spin-polarised): 14 s on 16 vCPUs (AMD EPYC).", "Our DFT code, PBEsol+U relaxation (32 atoms, 12 k-points, spin-polarised, 6 steps): 18 s on 16 vCPUs (Intel Xeon).", "Our DFT code, PBEsol+U single point with band energies, 2 runs (32 atoms, 60 k-points, spin-polarised): 24 s (bands at 5 k-points) and 37 s (bands at 59 k-points) on 16 vCPUs (AMD EPYC).", "Our DFT code, PBEsol+U DFPT permittivity and Born charges with their ground state (32 atoms, 24 k-points, further k-points of its own for the field's response, spin-polarised): 2.1 min on 16 vCPUs (Intel Xeon).", "phonopy, phonon spectrum and thermal properties from given force constants (16 atoms): 4 s on 4 vCPUs (AMD EPYC).", "phonopy, phonon density of states from given force constants (16 atoms): 2 s on 4 vCPUs (AMD EPYC).", "Together these used 39 vCPU-hours."]}}